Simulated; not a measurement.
{"formula": "Y8GaSe4S3", "space_group": "R-3m", "property": "orbital make-up of the electronic states", "method": {"name": "r²SCAN, with Löwdin's projections of the states", "program": "our DFT code", "known_error": "In our tests on 61 crystals, our DFT code and VASP agreed within 0.05 eV on a centre and 1 point on a share nine times in ten, but another choice of orbitals often changes a share by 10 to 60% of itself, and typically moves a centre by 0.1 eV, or by 0.3 for an early metal's d and 0.7 for a metal's p."}, "notes": ["Our DFT code projects the states on free atoms' orbitals, made orthogonal by Löwdin's method, and our own script averages over energy, so counts and shares are approximate.", "A shell's centre is the mean energy of the middle 80% of its filled states, over all its element's atoms, and its marks are the means around their 10% and 90% points. Its count includes its share of the bonds, so a formally empty shell has one too.", "Energies are from the Fermi level, and states are counted down to −17 eV. A shell may have gaps between its marks, so its centre is a mean and needn't be a level. Weight in a distant band can pull a mark far out, and the centre too.", "Densities of states are of both spins, and are converged to about 5%, except beside narrow peaks and in dips. Those at the Fermi level are averaged over about 0.1 eV, so beside a steep edge they take in its tail.", "The rest of the states lies in shells that aren't named, such as most elements' outer s, or in no orbital, as between the atoms. Most metals' empty p shells aren't projected on, so their neighbours' counts and shares take in part of that weight.", "The d shell of Y is wide enough to take in part of the neighbours' states, so its weight in the filled states and at the Fermi level can be too high.", "These states are calculated without spin–orbit coupling, which would split Se 4p."], "values": {"filled_shells": {"Y 4d": {"electrons_per_atom": 2.1, "centre_eV": null, "lower_mark_eV": null, "upper_mark_eV": -0.4}, "Ga 4s": {"electrons_per_atom": 1.1, "centre_eV": -6.39, "lower_mark_eV": -7.0, "upper_mark_eV": -4.9}, "Ga 4p": {"electrons_per_atom": 2.6, "centre_eV": -1.43, "lower_mark_eV": -3.5, "upper_mark_eV": -0.7}, "Se 4p": {"electrons_per_atom": 4.7, "centre_eV": -4.85, "lower_mark_eV": -6.1, "upper_mark_eV": -4.0}, "S 3p": {"electrons_per_atom": 4.6, "centre_eV": -5.48, "lower_mark_eV": -6.4, "upper_mark_eV": -4.5}}, "states_at_the_fermi_level_per_eV_per_atom": 0.26, "mean_states_per_eV_per_atom_in_ranges_from_the_fermi_level": {"−1.5 to 0 eV": 0.35, "−0.3 to 0 eV": 0.32, "0 to 0.3 eV": 0.34, "0 to 1.5 eV": 0.53}, "shares_at_the_fermi_level_percent": {"Y 4d": 81, "Se 4p": 6, "Ga 4p": 4, "S 3p": 3, "the rest": 7}, "states_at_the_fermi_level_per_eV_per_atom_of_its_element": {"Y 4d": 0.41, "Ga 4s": 0.002, "Ga 4p": 0.14, "Se 4p": 0.058, "S 3p": 0.037}}, "structure": {"cell": {"a": 8.021, "c": 19.998}, "sites": [["Y", "6c", 0, 0, 0.2578], ["Y", "18h", 0.1661, 0.8339, 0.0774], ["Ga", "3a", 0, 0, 0], ["Se", "3b", 0, 0, 0.5], ["Se", "9d", 0.5, 0, 0.5], ["S", "9e", 0.5, 0, 0]], "relaxed_in": "r²SCAN", "starting_structure": "a calculated one from the Alexandria database"}, "ground_state": {"method": "r²SCAN", "program": "our DFT code", "energy_above_hull_meV_per_atom": 7, "magnetic_order": "none"}, "notes_on_the_results": {"notes": ["Part of Y 4d lies far down, among the s bands, which pull its lower mark down to −10.2 eV, and can pull its centre too, which comes out at −3.56 eV, so neither is given as a value.", "Within 1.5 eV of the Fermi level the density of states, per eV and atom and averaged over about 0.1 eV, is highest (0.80) at the upper end of that range. Within 1.5 eV of the Fermi level it is lowest (0.17) at −0.90 eV."]}, "run_times": {"this_property": ["Our DFT code, r²SCAN single point with density of states (16 atoms, 6×6×6 k-mesh, 10×10×10 k-mesh for the density of states): 43 s on 16 vCPUs (AMD EPYC)."]}}